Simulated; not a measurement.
{"formula": "LuAlO3", "space_group": "I4/mcm", "property": "dielectric response", "method": {"name": "r²SCAN perturbation theory, at 0 K", "program": "dft", "known_error": "In our tests against measurements, in r²SCAN, electronic permittivities of main-group and closed-shell compounds were typically 4% too high (65 crystals)."}, "notes": ["The indices and the reflectance, at normal incidence, hold well below the gap and above the vibrations, and the polarisability is by Clausius and Mossotti's relation. A single permittivity is a mean over directions, and the single index and the reflectance follow from the mean electronic permittivity. The principal indices are listed lowest first, and the birefringence is their spread.", "Tensors have x along a and y in the plane of a and b, and a Born tensor is that of the atom at its site's listed position, with a row for each direction of the field. An element's sites are numbered in the structure's order.", "The listed frequencies are harmonic, at Γ and transverse, with each degenerate set given once, and a negative one is imaginary. Stability away from Γ wasn't calculated.", "The remaining notes are on the crystal's structure and ground state.", "The gap in r²SCAN is typically 20 to 30% too narrow, by our tests."], "caution": "The crystal's structure or ground state is in some doubt; see the notes after the results.", "structure": {"cell": {"a": 5.162, "c": 7.357}, "sites": [["Lu", "4b", 0, 0.5, 0.25], ["Al", "4c", 0, 0, 0], ["O", "4a", 0, 0, 0.25], ["O", "8h", 0.1855, 0.6855, 0]], "relaxed_in": "r²SCAN", "starting_structure": "a guess, made by putting other elements into another crystal's structure, and relaxing or resizing it with learned potentials"}, "values": {"static_permittivity": null, "electronic_permittivity": 4.02, "ionic_permittivity": null, "refractive_index": 2.0, "principal_refractive_indices": [1.971, 1.971, 2.069], "birefringence": 0.098, "reflectance_below_the_gap": 0.112, "electronic_polarisability_Å3_per_formula_unit": 5.87, "static_permittivity_tensor": null, "electronic_permittivity_tensor": [[3.89, 0, 0], [0, 3.89, 0], [0, 0, 4.28]], "born_charges_e": [{"site": "Lu", "mean": 3.99, "tensor": [[3.69, 0, 0], [0, 3.69, 0], [0, 0, 4.59]]}, {"site": "Al", "mean": 2.9, "tensor": [[2.92, 0.09, 0], [-0.09, 2.92, 0], [0, 0, 2.87]]}, {"site": "O1", "mean": -2.32, "tensor": [[-2.28, 0, 0], [0, -2.28, 0], [0, 0, -2.4]]}, {"site": "O2", "mean": -2.29, "tensor": [[-2.16, 0.14, 0], [0.14, -2.16, 0], [0, 0, -2.53]]}], "infrared_active_frequencies_cm-1": [105, 195, 335, 439, 478, 507, 686, 791], "permittivity_that_each_adds": null, "other_optical_frequencies_cm-1": [-208, 137, 137, 399, 410, 518, 519, 557, 560, 569, 819], "highest_polar_longitudinal_frequency_cm-1": 871}, "measured": ["Measured on LuAlO3 (Pnma): refractive index 1.94 (single crystal, at 365 nm, Ce-activated)."], "ground_state": {"method": "r²SCAN", "program": "dft", "energy_above_hull_meV_per_atom": 100, "magnetic_order": "none"}, "notes_on_the_results": {"notes": ["The static permittivity is too unsure to count as a result. A vibration at Γ is imaginary, at 208i cm⁻¹, so in r²SCAN the crystal would distort, unless zero-point motion or heat holds it. The ions' response holds only at a minimum. Moving the atoms along the vibration at 208i cm⁻¹ would lower the space group to C2/c or C2/m, or further, depending on how its components are combined. As calculated, the static permittivity would be 46.3 in the plane of a and b and 21.2 along c, with a mean of 37.9.", "The lowest optical vibration's kinetic energy is 90% O, and the highest one's 100% O.", "By site, the lowest vibration's kinetic energy is 56% O1 and 35% O2.", "The structure's symmetry forbids piezoelectricity.", "The remaining notes are on the crystal's structure and ground state.", "Another structure of this formula, one from the Materials Project in space group Pnma, lies 92 meV per atom below the crystal."]}, "run_times": {"this_property": ["r²SCAN DFPT Γ-point phonons, permittivity and Born charges with their ground state (10 atoms, 5×5×5 k-mesh, further k-points of its own for the field's response): 17 s on 16 vCPUs (Intel Xeon)."]}}